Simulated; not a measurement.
{"formula": "Ca2MnAu4Ga3", "space_group": "P-4m2", "property": "altermagnetism and spin splitting", "method": {"name": "r²SCAN", "program": "dft", "known_error": "Its classing of a given order agreed with a second analysis for all 137 antiferromagnets in our tests, so it is as sure as the calculated order and structure."}, "notes": ["In the calculated order, spins are opposed in all of the Mn–Mn pairs at 4.33 Å and in none at 6.13 Å. The real crystal's pattern can be another.", "The values leave out spin–orbit coupling.", "The remaining notes are on the crystal's structure and ground state.", "r²SCAN can give a metal moments that are too large, or that the real one lacks, and can choose the wrong order."], "values": {"is_altermagnet": false, "largest_spin_moment_within_a_sphere_μB": 4.17}, "structure": {"cell": {"a": 4.333, "c": 10.879}, "sites": [["Ca", "2g", 0, 0.5, 0.2562], ["Mn", "1a", 0, 0, 0], ["Au", "1c", 0.5, 0.5, 0.5], ["Au", "1d", 0, 0, 0.5], ["Au", "2g", 0, 0.5, 0.8598], ["Ga", "1b", 0.5, 0.5, 0], ["Ga", "2g", 0, 0.5, 0.6304]], "relaxed_in": "r²SCAN", "starting_structure": "a calculated one from the Alexandria database"}, "ground_state": {"method": "r²SCAN", "program": "dft", "energy_above_hull_meV_per_atom": 42, "magnetic_order": "antiferromagnetic"}, "notes_on_the_results": {"notes": ["It isn't an altermagnet, since a translation takes one spin's atoms to the other's, which makes the two spins' bands the same at every k-point. None of the orders that were searched is one."]}}